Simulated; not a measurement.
{"formula": "GdScO3", "space_group": "Pnma", "property": "surface energy and band edges", "of": {"face": "(1 0 0)", "termination": "2 O, with GdO at 0.81 Å beneath it as cut"}, "method": {"name": "r²SCAN on a slab, with HSE06 for the band edges that are marked so", "program": "dft", "known_error": "Magnets with a gap are untested, and on ten faces of other crystals ionisation energies were on average 0.8 eV too low in r²SCAN and 0.4 eV off in HSE06, and up to 1.7 and 1.1 too low."}, "notes": ["The slab was started in the crystal's magnetic order, and no other was tried at the face.", "The band edges are the crystal's own, and leave out the face's states in the gap.", "The moments are sizes, for each element's outermost atoms, however deep those lie. Each is within a sphere whose radius is about 0.4 of its atom's shortest bond, so a change in that bond at the face changes the value by that alone.", "The cut breaks 13.8 Gd–O (2.37 to 2.58 Å) and 9.2 Sc–O (2.11 Å) bonds per nm², for the two new faces together.", "The slab's atoms weren't shaken in DFT, so any distortion that orders the orbitals at the face may have been missed. In our tests with a U on six faces whose ions have a choice of orbitals, shaking lowered two surface energies, by 12 and 23%.", "The slab is bare and stoichiometric. A learned potential (PET-OMat, with Tb for Gd) chose its cut and starting positions, from which r²SCAN relaxed it, with its middle held. A reconstruction may have been missed.", "The remaining notes are on the crystal's structure and ground state.", "The gap in r²SCAN is typically 20 to 30% too narrow, by our tests.", "r²SCAN can choose the wrong magnetic order, or give one to a crystal that really has none."], "caution": "The crystal's structure or ground state is in some doubt; see the notes after the results.", "structure": {"cell": {"a": 5.749, "b": 7.945, "c": 5.479}, "sites": [["Gd", "4c", 0.0605, 0.25, 0.4819], ["Sc", "4a", 0, 0, 0], ["O", "4c", 0.4497, 0.25, 0.6222], ["O", "8d", 0.1955, 0.5639, 0.6931]], "relaxed_in": "r²SCAN", "starting_structure": "a measured one from the Crystallography Open Database", "slab": {"atoms": 60, "thickness_A": 17.2, "surface_cell": {"a": 5.48, "b": 7.95, "gamma": 90.0}}}, "values": {"surface_energy_J_per_m2": 1.38, "ionisation_energy_eV": 6.4, "electron_affinity_eV": 1.78, "ionisation_energy_hse06_eV": 7.06, "electron_affinity_hse06_eV": 0.87, "gap_at_face_eV": 3.78, "filled_surface_states_above_valence_top_eV": 0.34, "empty_surface_states_below_conduction_bottom_eV": 0.5, "tensile_surface_stress_averaged_over_directions_N_per_m": 0.7, "outer_atoms_move_out_from_slab_middle_A": {"O": -0.3}, "moment_within_spheres_of_topmost_atoms_μB": {"Gd": 6.81}, "their_moment_within_spheres_in_the_crystal_μB": {"Gd": 6.85}}, "ground_state": {"method": "r²SCAN", "program": "dft", "energy_above_hull_meV_per_atom": 0, "magnetic_order": "antiferromagnetic"}, "notes_on_the_results": {"notes": ["The remaining notes are on the crystal's structure and ground state.", "Learned potentials relaxed some other structures of this formula and put them higher, and DFT didn't calculate them, so one may still be lower."]}, "run_times": {"this_property": ["The learned potential PET-OMat, first guess at the structure, which DFT may not use (20 atoms): 11 s on 4 vCPUs (AMD EPYC).", "The learned potential PET-OMat, screening and relaxations of candidate slabs, 4 runs: from 89 s (at most 96 atoms, 1 face) to 4.1 min (at most 200 atoms, 2 faces) on 16 vCPUs (AMD EPYC), summing to 11 min.", "r²SCAN relaxation in a fixed cell, 6 runs (spin-polarised, cell with vacuum): from 2.5 min (40 atoms, 9 k-points, 6 steps) to 1.7 h (120 atoms, 6 k-points, 7 steps) on 16 vCPUs, summing to 2.7 h.", "r²SCAN single point, 8 runs (spin-polarised, cell with vacuum): from 52 s (40 atoms, 6 k-points) to 24 min (120 atoms, 6 k-points) on 16 vCPUs, summing to 44 min.", "r²SCAN single point, 4 runs (spin-polarised): from 46 s (20 atoms, 60 k-points) to 3.0 min (40 atoms, 6 k-points, cell with vacuum) on 4 vCPUs (AMD EPYC), summing to 5.6 min.", "r²SCAN single point with band energies, 3 runs (spin-polarised, cell with vacuum): from 9.5 min (60 atoms, 12 k-points, bands at 22 k-points) to 67 min (120 atoms, 6 k-points, bands at 17 k-points) on 16 vCPUs, summing to 92 min.", "r²SCAN single point with band energies, 2 runs (20 atoms, bands at 1 k-point, spin-polarised): 26 s (24 k-points) and 36 s (36 k-points) on 4 vCPUs (AMD EPYC).", "HSE06 single point with band energies (20 atoms, 24 k-points, bands at 2 k-points, spin-polarised): 4.3 min on 16 vCPUs (AMD EPYC).", "HSE06 single point, unfinished (80 atoms, 4 k-points, spin-polarised, cell with vacuum): 5.0 h on 32 vCPUs (AMD EPYC).", "HSE06 single point, 2 runs (40 atoms, 6 k-points, spin-polarised, cell with vacuum): 32 to 41 min each on 16 vCPUs (AMD EPYC).", "Together these used 263 vCPU-hours.", "These runs were for 3 cuts of its faces together."]}}